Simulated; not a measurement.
{"material": "amorphous Ge₀.₉Mg₀.₁O₁.₉ on GaN", "family": "amorphous insulators on GaN and silicon carbide", "design": {"channel": "GaN", "host": "Ge", "guest": "Mg", "share": 0.1, "nitrogen": 0}, "what": "one periodic stack of amorphous Ge₀.₉Mg₀.₁O₁.₉ and GaN(0001), with two interfaces", "formula": "Ga120Mg4Ge37H18N120O87", "method": "Quenched from the melt with the learned potential PET-MAD, and partly relaxed in r²SCAN with the channel's inner planes held. The barriers use this stack's line-up, HSE06 edges for the channel, and dielectric-dependent PBE0 edges for the vibrating glass. The channel is two mirrored halves, whose backs are capped with hydrogen and face each other across a gap.", "check_against_measurements": {"summary": "Barriers for holes were compared with 18 photoemission values from three groups, mostly of simple oxides on GaN. A change of insulator within one group's values was 0.63 eV off, against 1.03 eV for predicting no change, but among the metal oxides alone it was hardly better than predicting no change. Barriers for electrons failed the same check (1.6 eV off, no better than no change), and oxynitrides, the interface's own dipole and the other properties are unchecked.", "properties": {"barrier for holes": {"bar": "missed, with an error in a change of 0.63 eV, where 0.5 was allowed and predicting no change gives 1.03", "least_change_taken_as_resolved": "0.65 eV"}}, "failed": {"barrier for electrons": "an error in a change of 1.63 eV, against a bar of 0.50 and 1.60 for predicting no change"}}, "known_limit": "Against 12 measured cases on GaN and SiC, ten of this method's conduction edges were within about 0.8 eV, as often high as low. MgO's was about 3 eV too low, and that of an oxide of Al and Ti 1.5 eV too high. So a change in the barrier for electrons between insulators was no better than predicting none.", "caveats": ["By our own rule, a cell is partly crystallised if its cations' strongest Bragg peak is over half a perfect crystal's. Glassy ones have 0.15 to 0.4 of it, and some lie between.", "The hybrid's gaps of these glasses can miss those of real films by about 2 eV either way. Silica's is 9.9 eV against a measured 8.9 (Afanas'ev and Stesmans, 2000), and MgO's barriers on GaN are 2.3 eV for holes and 0.1 for electrons, against a measured 1.2 and 2.8 (Supardan and colleagues, 2019)."], "quench_ps": 14.1, "partly_crystallised": false, "strongest_bragg_peak_of_the_cations": 0.22, "barriers_ev": {"electrons": 0.548, "holes": 2.58}, "r2scan_gap_at_one_k_point_ev": 2.318, "largest_force_left_ev_angstrom": 0.051, "structure_from_learned_potential": {"lattice_angstrom": [[9.567, 5.524, 0.0], [-9.567, 5.524, 0.0], [0.0, 0.0, 49.166]], "sites_fractional": [["Ga", 0.0035, 0.5008, 0.57], ["Ga", 0.1657, 0.8382, 0.5711], ["Ga", 0.9985, 0.0009, 0.5705], ["Ga", 0.1683, 0.3285, 0.5706], ["Ga", 0.3362, 0.6771, 0.5718], ["Ga", 0.3415, 0.1708, 0.5728], ["Ga", 0.5007, 0.503, 0.5697], ["Ga", 0.6719, 0.8422, 0.5693], ["Ga", 0.4882, 0.9842, 0.5704], ["Ga", 0.6622, 0.3339, 0.5681], ["Ga", 0.836, 0.6637, 0.5727], ["Ga", 0.8248, 0.1751, 0.5729], ["N", 0.1669, 0.6701, 0.5583], ["N", 0.3328, 0.0009, 0.5578], ["N", 0.1699, 0.1611, 0.5578], ["N", 0.3321, 0.5057, 0.5588], ["N", 0.5037, 0.831, 0.5555], ["N", 0.4986, 0.338, 0.5559], ["N", 0.6714, 0.671, 0.5592], ["N", 0.8392, 0.0131, 0.5579], ["N", 0.6539, 0.1597, 0.5578], ["N", 0.8375, 0.5005, 0.5568], ["N", 0.9961, 0.8334, 0.5575], ["N", 0.0011, 0.3319, 0.5585], ["Ga", 0.167, 0.6674, 0.5183], ["Ga", 0.3335, 0.0008, 0.5183], ["Ga", 0.1675, 0.1652, 0.5182], ["Ga", 0.3332, 0.5014, 0.5185], ["Ga", 0.5003, 0.8331, 0.5169], ["Ga", 0.4991, 0.3333, 0.5173], ["Ga", 0.6681, 0.6673, 0.5186], ["Ga", 0.835, 0.0028, 0.5182], ["Ga", 0.6649, 0.1649, 0.518], ["Ga", 0.8344, 0.501, 0.5177], ["Ga", 0.9993, 0.8331, 0.5182], ["Ga", 1.0, 0.3325, 0.5184], ["N", 0.0, 0.5, 0.5048], ["N", 0.1667, 0.8333, 0.5048], ["N", 0.0, 0.0, 0.5048], ["N", 0.1667, 0.3333, 0.5048], ["N", 0.3333, 0.6667, 0.5048], ["N", 0.3333, 0.1667, 0.5048], ["N", 0.5, 0.5, 0.5048], ["N", 0.6667, 0.8333, 0.5048], ["N", 0.5, 0.0, 0.5048], ["N", 0.6667, 0.3333, 0.5048], ["N", 0.8333, 0.6667, 0.5048], ["N", 0.8333, 0.1667, 0.5048], ["Ga", 0.0, 0.5, 0.465], ["Ga", 0.1667, 0.8333, 0.465], ["Ga", 0.0, 0.0, 0.465], ["Ga", 0.1667, 0.3333, 0.465], ["Ga", 0.3333, 0.6667, 0.465], ["Ga", 0.3333, 0.1667, 0.465], ["Ga", 0.5, 0.5, 0.465], ["Ga", 0.6667, 0.8333, 0.465], ["Ga", 0.5, 0.0, 0.465], ["Ga", 0.6667, 0.3333, 0.465], ["Ga", 0.8333, 0.6667, 0.465], ["Ga", 0.8333, 0.1667, 0.465], ["N", 0.1667, 0.6667, 0.452], ["N", 0.3333, 1.0, 0.452], ["N", 0.1667, 0.1667, 0.452], ["N", 0.3333, 0.5, 0.452], ["N", 0.5, 0.8333, 0.452], ["N", 0.5, 0.3333, 0.452], ["N", 0.6667, 0.6667, 0.452], ["N", 0.8333, 1.0, 0.452], ["N", 0.6667, 0.1667, 0.452], ["N", 0.8333, 0.5, 0.452], ["N", 0.0, 0.8333, 0.452], ["N", 1.0, 0.3333, 0.452], ["Ga", 0.1667, 0.6667, 0.4122], ["Ga", 0.3333, 1.0, 0.4122], ["Ga", 0.1667, 0.1667, 0.4122], ["Ga", 0.3333, 0.5, 0.4122], ["Ga", 0.5, 0.8333, 0.4122], ["Ga", 0.5, 0.3333, 0.4122], ["Ga", 0.6667, 0.6667, 0.4122], ["Ga", 0.8333, 1.0, 0.4122], ["Ga", 0.6667, 0.1667, 0.4122], ["Ga", 0.8333, 0.5, 0.4122], ["Ga", 0.0, 0.8333, 0.4122], ["Ga", 1.0, 0.3333, 0.4122], ["N", 0.0, 0.5, 0.3992], ["N", 0.1667, 0.8333, 0.3992], ["N", 0.0, 0.0, 0.3992], ["N", 0.1667, 0.3333, 0.3992], ["N", 0.3333, 0.6667, 0.3992], ["N", 0.3333, 0.1667, 0.3992], ["N", 0.5, 0.5, 0.3992], ["N", 0.6667, 0.8333, 0.3992], ["N", 0.5, 0.0, 0.3992], ["N", 0.6667, 0.3333, 0.3992], ["N", 0.8333, 0.6667, 0.3992], ["N", 0.8333, 0.1667, 0.3992], ["Ga", 0.0, 0.5, 0.3594], ["Ga", 0.1667, 0.8333, 0.3594], ["Ga", 0.0, 0.0, 0.3594], ["Ga", 0.1667, 0.3333, 0.3594], ["Ga", 0.3333, 0.6667, 0.3594], ["Ga", 0.3333, 0.1667, 0.3594], ["Ga", 0.5, 0.5, 0.3594], ["Ga", 0.6667, 0.8333, 0.3594], ["Ga", 0.5, 0.0, 0.3594], ["Ga", 0.6667, 0.3333, 0.3594], ["Ga", 0.8333, 0.6667, 0.3594], ["Ga", 0.8333, 0.1667, 0.3594], ["N", 0.1667, 0.6667, 0.3464], ["N", 0.3333, 1.0, 0.3464], ["N", 0.1667, 0.1667, 0.3464], ["N", 0.3333, 0.5, 0.3464], ["N", 0.5, 0.8333, 0.3464], ["N", 0.5, 0.3333, 0.3464], ["N", 0.6667, 0.6667, 0.3464], ["N", 0.8333, 1.0, 0.3464], ["N", 0.6667, 0.1667, 0.3464], ["N", 0.8333, 0.5, 0.3464], ["N", 0.0, 0.8333, 0.3464], ["N", 1.0, 0.3333, 0.3464], ["H", 0.3333, 1.0, 0.3256], ["H", 0.1667, 0.1667, 0.3256], ["H", 0.3333, 0.5, 0.3256], ["H", 0.5, 0.8333, 0.3256], ["H", 0.6667, 0.6667, 0.3256], ["H", 0.6667, 0.1667, 0.3256], ["H", 0.8333, 0.5, 0.3256], ["H", 0.0, 0.8333, 0.3256], ["H", 1.0, 0.3333, 0.3256], ["Ga", 0.9982, 0.4995, 0.0025], ["Ga", 0.1698, 0.8347, 0.0009], ["Ga", 0.0087, 0.0049, 0.9965], ["Ga", 0.166, 0.3329, 0.0012], ["Ga", 0.332, 0.6674, 0.9991], ["Ga", 0.3337, 0.1727, 0.0006], ["Ga", 0.4997, 0.5013, 0.0018], ["Ga", 0.6684, 0.8295, 0.9968], ["Ga", 0.4989, 0.0052, 0.001], ["Ga", 0.6676, 0.3397, 0.0019], ["Ga", 0.837, 0.6678, 0.0009], ["Ga", 0.8342, 0.1682, 0.9994], ["N", 0.1676, 0.6667, 0.014], ["N", 0.3346, 0.0054, 0.0138], ["N", 0.1659, 0.1679, 0.0137], ["N", 0.3329, 0.5025, 0.0137], ["N", 0.5017, 0.8363, 0.0107], ["N", 0.5014, 0.3351, 0.0141], ["N", 0.6703, 0.6692, 0.0134], ["N", 0.8354, 0.9986, 0.0102], ["N", 0.6669, 0.17, 0.013], ["N", 0.8331, 0.5007, 0.0146], ["N", 0.0034, 0.8372, 0.0123], ["N", 0.9972, 0.3305, 0.0143], ["Ga", 0.1674, 0.6668, 0.053], ["Ga", 0.3335, 0.0009, 0.053], ["Ga", 0.1659, 0.1662, 0.0527], ["Ga", 0.3329, 0.5003, 0.0529], ["Ga", 0.5006, 0.8332, 0.0517], ["Ga", 0.4999, 0.3332, 0.0533], ["Ga", 0.6675, 0.6676, 0.0527], ["Ga", 0.8342, 0.9993, 0.0511], ["Ga", 0.6673, 0.1673, 0.0528], ["Ga", 0.8334, 0.5003, 0.0536], ["Ga", 0.0008, 0.8347, 0.0521], ["Ga", 0.9994, 0.3324, 0.0532], ["N", 0.0, 0.5, 0.0658], ["N", 0.1667, 0.8333, 0.0658], ["N", 0.0, 0.0, 0.0658], ["N", 0.1667, 0.3333, 0.0658], ["N", 0.3333, 0.6667, 0.0658], ["N", 0.3333, 0.1667, 0.0658], ["N", 0.5, 0.5, 0.0658], ["N", 0.6667, 0.8333, 0.0658], ["N", 0.5, 0.0, 0.0658], ["N", 0.6667, 0.3333, 0.0658], ["N", 0.8333, 0.6667, 0.0658], ["N", 0.8333, 0.1667, 0.0658], ["Ga", 0.0, 0.5, 0.1056], ["Ga", 0.1667, 0.8333, 0.1056], ["Ga", 0.0, 0.0, 0.1056], ["Ga", 0.1667, 0.3333, 0.1056], ["Ga", 0.3333, 0.6667, 0.1056], ["Ga", 0.3333, 0.1667, 0.1056], ["Ga", 0.5, 0.5, 0.1056], ["Ga", 0.6667, 0.8333, 0.1056], ["Ga", 0.5, 0.0, 0.1056], ["Ga", 0.6667, 0.3333, 0.1056], ["Ga", 0.8333, 0.6667, 0.1056], ["Ga", 0.8333, 0.1667, 0.1056], ["N", 0.1667, 0.6667, 0.1187], ["N", 0.3333, 1.0, 0.1187], ["N", 0.1667, 0.1667, 0.1187], ["N", 0.3333, 0.5, 0.1187], ["N", 0.5, 0.8333, 0.1187], ["N", 0.5, 0.3333, 0.1187], ["N", 0.6667, 0.6667, 0.1187], ["N", 0.8333, 1.0, 0.1187], ["N", 0.6667, 0.1667, 0.1187], ["N", 0.8333, 0.5, 0.1187], ["N", 0.0, 0.8333, 0.1187], ["N", 1.0, 0.3333, 0.1187], ["Ga", 0.1667, 0.6667, 0.1585], ["Ga", 0.3333, 1.0, 0.1585], ["Ga", 0.1667, 0.1667, 0.1585], ["Ga", 0.3333, 0.5, 0.1585], ["Ga", 0.5, 0.8333, 0.1585], ["Ga", 0.5, 0.3333, 0.1585], ["Ga", 0.6667, 0.6667, 0.1585], ["Ga", 0.8333, 1.0, 0.1585], ["Ga", 0.6667, 0.1667, 0.1585], ["Ga", 0.8333, 0.5, 0.1585], ["Ga", 0.0, 0.8333, 0.1585], ["Ga", 1.0, 0.3333, 0.1585], ["N", 0.0, 0.5, 0.1715], ["N", 0.1667, 0.8333, 0.1715], ["N", 0.0, 0.0, 0.1715], ["N", 0.1667, 0.3333, 0.1715], ["N", 0.3333, 0.6667, 0.1715], ["N", 0.3333, 0.1667, 0.1715], ["N", 0.5, 0.5, 0.1715], ["N", 0.6667, 0.8333, 0.1715], ["N", 0.5, 0.0, 0.1715], ["N", 0.6667, 0.3333, 0.1715], ["N", 0.8333, 0.6667, 0.1715], ["N", 0.8333, 0.1667, 0.1715], ["Ga", 0.0, 0.5, 0.2113], ["Ga", 0.1667, 0.8333, 0.2113], ["Ga", 0.0, 0.0, 0.2113], ["Ga", 0.1667, 0.3333, 0.2113], ["Ga", 0.3333, 0.6667, 0.2113], ["Ga", 0.3333, 0.1667, 0.2113], ["Ga", 0.5, 0.5, 0.2113], ["Ga", 0.6667, 0.8333, 0.2113], ["Ga", 0.5, 0.0, 0.2113], ["Ga", 0.6667, 0.3333, 0.2113], ["Ga", 0.8333, 0.6667, 0.2113], ["Ga", 0.8333, 0.1667, 0.2113], ["N", 0.1667, 0.6667, 0.2243], ["N", 0.3333, 1.0, 0.2243], ["N", 0.1667, 0.1667, 0.2243], ["N", 0.3333, 0.5, 0.2243], ["N", 0.5, 0.8333, 0.2243], ["N", 0.5, 0.3333, 0.2243], ["N", 0.6667, 0.6667, 0.2243], ["N", 0.8333, 1.0, 0.2243], ["N", 0.6667, 0.1667, 0.2243], ["N", 0.8333, 0.5, 0.2243], ["N", 0.0, 0.8333, 0.2243], ["N", 1.0, 0.3333, 0.2243], ["H", 0.3333, 1.0, 0.2451], ["H", 0.1667, 0.1667, 0.2451], ["H", 0.3333, 0.5, 0.2451], ["H", 0.5, 0.8333, 0.2451], ["H", 0.6667, 0.6667, 0.2451], ["H", 0.6667, 0.1667, 0.2451], ["H", 0.8333, 0.5, 0.2451], ["H", 0.0, 0.8333, 0.2451], ["H", 1.0, 0.3333, 0.2451], ["O", 0.3288, 0.7306, 0.8291], ["Ge", 0.5949, 0.7806, 0.6727], ["O", 0.0717, 0.6065, 0.854], ["O", 0.9972, 0.4858, 0.9656], ["O", 0.1888, 0.2818, 0.6054], ["O", 0.3388, 0.1974, 0.9642], ["O", 0.2701, 0.0213, 0.9231], ["Ge", 0.2226, 0.8383, 0.7954], ["Ge", 0.1358, 0.4737, 0.9526], ["O", 0.5904, 0.9378, 0.8357], ["Ge", 0.4279, 0.2446, 0.7147], ["O", 0.3079, 0.6254, 0.9616], ["Ge", 0.6736, 0.1877, 0.9487], ["O", 0.0541, 0.0996, 0.681], ["Mg", 0.7581, 0.3309, 0.683], ["O", 0.6958, 0.9228, 0.6959], ["Mg", 0.4185, 0.9595, 0.7492], ["O", 0.5605, 0.3697, 0.82], ["Ge", 0.0046, 0.8345, 0.6233], ["Ge", 0.0263, 0.4043, 0.7162], ["Ge", 0.7774, 0.3383, 0.8935], ["O", 0.8555, 0.498, 0.8142], ["O", 0.8675, 0.6821, 0.6101], ["Ge", 0.0353, 0.3204, 0.8577], ["O", 0.6513, 0.3322, 0.6482], ["Ge", 0.6974, 0.3614, 0.8032], ["O", 0.4009, 0.7524, 0.7446], ["O", 0.9692, 0.9134, 0.7554], ["O", 0.6493, 0.7906, 0.9599], ["O", 0.6702, 0.3606, 0.8705], ["O", 0.6841, 0.2013, 0.813], ["O", 0.5078, 0.491, 0.9655], ["Ge", 0.7955, 0.9442, 0.6282], ["O", 0.1712, 0.9061, 0.8223], ["O", 0.0976, 0.3517, 0.7425], ["O", 0.9235, 0.2554, 0.6947], ["Ge", 0.1572, 0.0114, 0.7464], ["O", 0.3816, 0.4914, 0.7629], ["Ge", 0.8032, 0.3726, 0.6238], ["O", 0.8957, 0.3125, 0.8756], ["O", 0.6902, 0.4145, 0.6028], ["O", 0.8639, 0.4067, 0.7219], ["O", 0.0307, 0.8519, 0.6582], ["O", 0.334, 0.3329, 0.7159], ["O", 0.185, 0.1731, 0.7612], ["O", 0.3717, 0.1155, 0.7399], ["O", 0.5049, 0.8368, 0.6506], ["O", 0.1882, 0.0638, 0.8702], ["Ge", 0.2503, 0.7126, 0.8611], ["Ge", 0.1921, 0.2209, 0.8789], ["Ge", 0.026, 0.5368, 0.8207], ["O", 0.9956, 0.4936, 0.6082], ["O", 0.0401, 0.3858, 0.8246], ["O", 0.1657, 0.5313, 0.919], ["Ge", 0.7802, 0.5201, 0.9418], ["O", 0.9518, 0.9615, 0.6111], ["Ge", 0.3408, 0.673, 0.9209], ["O", 0.3987, 0.3571, 0.6494], ["O", 0.6631, 0.1915, 0.9135], ["O", 0.7864, 0.2262, 0.6066], ["O", 0.4202, 0.9113, 0.7024], ["O", 0.187, 0.2166, 0.9147], ["O", 0.346, 0.6745, 0.8831], ["O", 0.2694, 0.8676, 0.8741], ["O", 0.6269, 0.1273, 0.6837], ["Ge", 0.5379, 0.0429, 0.82], ["O", 0.396, 0.3328, 0.8695], ["O", 0.6744, 0.9131, 0.6035], ["Ge", 0.4411, 0.0373, 0.6761], ["O", 0.1596, 0.8834, 0.6069], ["O", 0.8644, 0.6523, 0.9648], ["O", 0.8294, 0.62, 0.7468], ["O", 0.8523, 0.1008, 0.6457], ["Ge", 0.5162, 0.3021, 0.8528], ["O", 0.1449, 0.9594, 0.7117], ["Ge", 0.2573, 0.9837, 0.8526], ["O", 0.4693, 0.6445, 0.6903], ["Ge", 0.1003, 0.5056, 0.6386], ["O", 0.8551, 0.8027, 0.7031], ["O", 0.3944, 0.1616, 0.6832], ["O", 0.799, 0.1594, 0.9624], ["Mg", 0.3358, 0.6915, 0.7066], ["O", 0.4434, 0.1084, 0.8443], ["O", 0.6688, 0.3503, 0.7687], ["Ge", 0.6184, 0.0086, 0.71], ["O", 0.0473, 0.0139, 0.9599], ["O", 0.8623, 0.4776, 0.9161], ["O", 0.6218, 0.0595, 0.7422], ["O", 0.0257, 0.1588, 0.861], ["O", 0.2085, 0.3969, 0.8723], ["O", 0.6881, 0.35, 0.9617], ["Ge", 0.522, 0.3434, 0.6259], ["O", 0.4852, 0.4796, 0.6072], ["Ge", 0.0132, 0.927, 0.688], ["Ge", 0.3397, 0.9406, 0.9425], ["O", 0.4253, 0.191, 0.6063], ["O", 0.7344, 0.8027, 0.6511], ["O", 0.1447, 0.5545, 0.7015], ["O", 0.1432, 0.3301, 0.9642], ["O", 0.539, 0.7486, 0.7927], ["O", 0.1228, 0.3615, 0.6528], ["O", 0.2255, 0.8308, 0.9663], ["O", 0.3642, 0.9682, 0.6456], ["Ge", 0.251, 0.3402, 0.746], ["O", 0.4136, 0.9576, 0.7938], ["O", 0.4047, 0.8519, 0.9238], ["O", 0.4656, 0.6157, 0.9172], ["O", 0.2751, 0.551, 0.6206], ["O", 0.6805, 0.5748, 0.9232], ["O", 0.2054, 0.8905, 0.7628], ["Ge", 0.7463, 0.4447, 0.7392], ["O", 0.1883, 0.6836, 0.6491], ["O", 0.5052, 0.0551, 0.9619], ["O", 0.6153, 0.3659, 0.7137], ["O", 0.6557, 0.735, 0.7451], ["O", 0.1204, 0.6557, 0.7944], ["O", 0.3745, 0.8239, 0.5991], ["Ge", 0.4902, 0.6779, 0.76], ["Ge", 0.8274, 0.7757, 0.7385], ["Ge", 0.3125, 0.4124, 0.6262], ["O", 0.5323, 0.6476, 0.847], ["Ge", 0.9902, 0.2015, 0.6676], ["O", 0.9149, 0.4263, 0.6539], ["Ge", 0.5035, 0.7528, 0.8267], ["Ge", 0.3511, 0.8088, 0.6347], ["Mg", 0.4166, 0.538, 0.8763], ["Ge", 0.2004, 0.1161, 0.9414], ["Ge", 0.5836, 0.6299, 0.9435]]}, "structure_after_r2scan": {"lattice_angstrom": [[9.567, 5.524, 0.0], [-9.567, 5.524, 0.0], [0.0, 0.0, 49.166]], "sites_fractional": [["Ga", 0.0036, 0.5006, 0.5699], ["Ga", 0.1655, 0.8371, 0.5712], ["Ga", 0.9987, 0.0007, 0.5704], ["Ga", 0.1683, 0.3279, 0.5705], ["Ga", 0.3361, 0.6768, 0.572], ["Ga", 0.3418, 0.17, 0.5723], ["Ga", 0.5003, 0.5024, 0.5695], ["Ga", 0.6717, 0.8417, 0.5691], ["Ga", 0.4894, 0.9852, 0.5704], ["Ga", 0.6627, 0.3342, 0.5678], ["Ga", 0.8352, 0.6632, 0.5724], ["Ga", 0.8255, 0.1748, 0.5726], ["N", 0.1672, 0.6698, 0.5584], ["N", 0.3326, 0.9996, 0.5579], ["N", 0.1699, 0.1607, 0.5577], ["N", 0.332, 0.5053, 0.5588], ["N", 0.5034, 0.8312, 0.5556], ["N", 0.499, 0.3378, 0.5558], ["N", 0.671, 0.6707, 0.559], ["N", 0.8394, 0.0126, 0.5579], ["N", 0.6548, 0.1602, 0.5577], ["N", 0.8379, 0.5008, 0.5568], ["N", 0.9964, 0.8334, 0.5577], ["N", 0.0015, 0.332, 0.5584], ["Ga", 0.167, 0.6674, 0.5183], ["Ga", 0.3334, 0.0005, 0.5182], ["Ga", 0.1674, 0.1652, 0.5181], ["Ga", 0.333, 0.5013, 0.5185], ["Ga", 0.5001, 0.833, 0.517], ["Ga", 0.4991, 0.3333, 0.5171], ["Ga", 0.6679, 0.6672, 0.5184], ["Ga", 0.8351, 0.0028, 0.5181], ["Ga", 0.6648, 0.1649, 0.5179], ["Ga", 0.8346, 0.5012, 0.5176], ["Ga", 0.9994, 0.8333, 0.5182], ["Ga", 1.0, 0.3326, 0.5184], ["N", 0.0, 0.5, 0.5048], ["N", 0.1667, 0.8333, 0.5048], ["N", 0.0, 0.0, 0.5048], ["N", 0.1667, 0.3333, 0.5048], ["N", 0.3333, 0.6667, 0.5048], ["N", 0.3333, 0.1667, 0.5048], ["N", 0.5, 0.5, 0.5048], ["N", 0.6667, 0.8333, 0.5048], ["N", 0.5, 0.0, 0.5048], ["N", 0.6667, 0.3333, 0.5048], ["N", 0.8333, 0.6667, 0.5048], ["N", 0.8333, 0.1667, 0.5048], ["Ga", 0.0, 0.5, 0.465], ["Ga", 0.1667, 0.8333, 0.465], ["Ga", 0.0, 0.0, 0.465], ["Ga", 0.1667, 0.3333, 0.465], ["Ga", 0.3333, 0.6667, 0.465], ["Ga", 0.3333, 0.1667, 0.465], ["Ga", 0.5, 0.5, 0.465], ["Ga", 0.6667, 0.8333, 0.465], ["Ga", 0.5, 0.0, 0.465], ["Ga", 0.6667, 0.3333, 0.465], ["Ga", 0.8333, 0.6667, 0.465], ["Ga", 0.8333, 0.1667, 0.465], ["N", 0.1667, 0.6667, 0.452], ["N", 0.3333, 1.0, 0.452], ["N", 0.1667, 0.1667, 0.452], ["N", 0.3333, 0.5, 0.452], ["N", 0.5, 0.8333, 0.452], ["N", 0.5, 0.3333, 0.452], ["N", 0.6667, 0.6667, 0.452], ["N", 0.8333, 1.0, 0.452], ["N", 0.6667, 0.1667, 0.452], ["N", 0.8333, 0.5, 0.452], ["N", 0.0, 0.8333, 0.452], ["N", 1.0, 0.3333, 0.452], ["Ga", 0.1667, 0.6667, 0.4122], ["Ga", 0.3333, 1.0, 0.4122], ["Ga", 0.1667, 0.1667, 0.4122], ["Ga", 0.3333, 0.5, 0.4122], ["Ga", 0.5, 0.8333, 0.4122], ["Ga", 0.5, 0.3333, 0.4122], ["Ga", 0.6667, 0.6667, 0.4122], ["Ga", 0.8333, 1.0, 0.4122], ["Ga", 0.6667, 0.1667, 0.4122], ["Ga", 0.8333, 0.5, 0.4122], ["Ga", 0.0, 0.8333, 0.4122], ["Ga", 1.0, 0.3333, 0.4122], ["N", 0.0, 0.5, 0.3992], ["N", 0.1667, 0.8333, 0.3992], ["N", 0.0, 0.0, 0.3992], ["N", 0.1667, 0.3333, 0.3992], ["N", 0.3333, 0.6667, 0.3992], ["N", 0.3333, 0.1667, 0.3992], ["N", 0.5, 0.5, 0.3992], ["N", 0.6667, 0.8333, 0.3992], ["N", 0.5, 0.0, 0.3992], ["N", 0.6667, 0.3333, 0.3992], ["N", 0.8333, 0.6667, 0.3992], ["N", 0.8333, 0.1667, 0.3992], ["Ga", 0.0, 0.5, 0.3594], ["Ga", 0.1667, 0.8333, 0.3594], ["Ga", 0.0, 0.0, 0.3594], ["Ga", 0.1667, 0.3333, 0.3594], ["Ga", 0.3333, 0.6667, 0.3594], ["Ga", 0.3333, 0.1667, 0.3594], ["Ga", 0.5, 0.5, 0.3594], ["Ga", 0.6667, 0.8333, 0.3594], ["Ga", 0.5, 0.0, 0.3594], ["Ga", 0.6667, 0.3333, 0.3594], ["Ga", 0.8333, 0.6667, 0.3594], ["Ga", 0.8333, 0.1667, 0.3594], ["N", 0.1667, 0.6667, 0.3464], ["N", 0.3333, 1.0, 0.3464], ["N", 0.1667, 0.1667, 0.3464], ["N", 0.3333, 0.5, 0.3464], ["N", 0.5, 0.8333, 0.3464], ["N", 0.5, 0.3333, 0.3464], ["N", 0.6667, 0.6667, 0.3464], ["N", 0.8333, 1.0, 0.3464], ["N", 0.6667, 0.1667, 0.3464], ["N", 0.8333, 0.5, 0.3464], ["N", 0.0, 0.8333, 0.3464], ["N", 1.0, 0.3333, 0.3464], ["H", 0.3333, 1.0, 0.3256], ["H", 0.1667, 0.1667, 0.3256], ["H", 0.3333, 0.5, 0.3256], ["H", 0.5, 0.8333, 0.3256], ["H", 0.6667, 0.6667, 0.3256], ["H", 0.6667, 0.1667, 0.3256], ["H", 0.8333, 0.5, 0.3256], ["H", 0.0, 0.8333, 0.3256], ["H", 1.0, 0.3333, 0.3256], ["Ga", 0.997, 0.4973, 0.0023], ["Ga", 0.1689, 0.8323, 0.0009], ["Ga", 0.0074, 0.0021, 0.9966], ["Ga", 0.1647, 0.3304, 0.0011], ["Ga", 0.3307, 0.6645, 0.9991], ["Ga", 0.3325, 0.1704, 0.0003], ["Ga", 0.4988, 0.499, 0.0018], ["Ga", 0.6671, 0.8269, 0.9968], ["Ga", 0.4977, 0.0026, 0.0012], ["Ga", 0.6664, 0.3371, 0.0019], ["Ga", 0.836, 0.6654, 0.0007], ["Ga", 0.8333, 0.1656, 0.9994], ["N", 0.1667, 0.6644, 0.0138], ["N", 0.3337, 0.0031, 0.0136], ["N", 0.1651, 0.1658, 0.0135], ["N", 0.3319, 0.5002, 0.0135], ["N", 0.5006, 0.8338, 0.0106], ["N", 0.5003, 0.3327, 0.0139], ["N", 0.6695, 0.667, 0.0133], ["N", 0.8343, 0.9964, 0.0101], ["N", 0.666, 0.1679, 0.0129], ["N", 0.8322, 0.4984, 0.0144], ["N", 0.0023, 0.8347, 0.0122], ["N", 0.9963, 0.3287, 0.0141], ["Ga", 0.1672, 0.6665, 0.053], ["Ga", 0.3333, 0.0008, 0.053], ["Ga", 0.1658, 0.1661, 0.0527], ["Ga", 0.3327, 0.5, 0.0529], ["Ga", 0.5003, 0.8328, 0.0519], ["Ga", 0.4997, 0.333, 0.0533], ["Ga", 0.6675, 0.6673, 0.0527], ["Ga", 0.834, 0.999, 0.0512], ["Ga", 0.6671, 0.1671, 0.0529], ["Ga", 0.8333, 0.5001, 0.0536], ["Ga", 0.0005, 0.8344, 0.0522], ["Ga", 0.9994, 0.3323, 0.0531], ["N", 0.0, 0.5, 0.0658], ["N", 0.1667, 0.8333, 0.0658], ["N", 0.0, 0.0, 0.0658], ["N", 0.1667, 0.3333, 0.0658], ["N", 0.3333, 0.6667, 0.0658], ["N", 0.3333, 0.1667, 0.0658], ["N", 0.5, 0.5, 0.0658], ["N", 0.6667, 0.8333, 0.0658], ["N", 0.5, 0.0, 0.0658], ["N", 0.6667, 0.3333, 0.0658], ["N", 0.8333, 0.6667, 0.0658], ["N", 0.8333, 0.1667, 0.0658], ["Ga", 0.0, 0.5, 0.1056], ["Ga", 0.1667, 0.8333, 0.1056], ["Ga", 0.0, 0.0, 0.1056], ["Ga", 0.1667, 0.3333, 0.1056], ["Ga", 0.3333, 0.6667, 0.1056], ["Ga", 0.3333, 0.1667, 0.1056], ["Ga", 0.5, 0.5, 0.1056], ["Ga", 0.6667, 0.8333, 0.1056], ["Ga", 0.5, 0.0, 0.1056], ["Ga", 0.6667, 0.3333, 0.1056], ["Ga", 0.8333, 0.6667, 0.1056], ["Ga", 0.8333, 0.1667, 0.1056], ["N", 0.1667, 0.6667, 0.1187], ["N", 0.3333, 1.0, 0.1187], ["N", 0.1667, 0.1667, 0.1187], ["N", 0.3333, 0.5, 0.1187], ["N", 0.5, 0.8333, 0.1187], ["N", 0.5, 0.3333, 0.1187], ["N", 0.6667, 0.6667, 0.1187], ["N", 0.8333, 1.0, 0.1187], ["N", 0.6667, 0.1667, 0.1187], ["N", 0.8333, 0.5, 0.1187], ["N", 0.0, 0.8333, 0.1187], ["N", 1.0, 0.3333, 0.1187], ["Ga", 0.1667, 0.6667, 0.1585], ["Ga", 0.3333, 1.0, 0.1585], ["Ga", 0.1667, 0.1667, 0.1585], ["Ga", 0.3333, 0.5, 0.1585], ["Ga", 0.5, 0.8333, 0.1585], ["Ga", 0.5, 0.3333, 0.1585], ["Ga", 0.6667, 0.6667, 0.1585], ["Ga", 0.8333, 1.0, 0.1585], ["Ga", 0.6667, 0.1667, 0.1585], ["Ga", 0.8333, 0.5, 0.1585], ["Ga", 0.0, 0.8333, 0.1585], ["Ga", 1.0, 0.3333, 0.1585], ["N", 0.0, 0.5, 0.1715], ["N", 0.1667, 0.8333, 0.1715], ["N", 0.0, 0.0, 0.1715], ["N", 0.1667, 0.3333, 0.1715], ["N", 0.3333, 0.6667, 0.1715], ["N", 0.3333, 0.1667, 0.1715], ["N", 0.5, 0.5, 0.1715], ["N", 0.6667, 0.8333, 0.1715], ["N", 0.5, 0.0, 0.1715], ["N", 0.6667, 0.3333, 0.1715], ["N", 0.8333, 0.6667, 0.1715], ["N", 0.8333, 0.1667, 0.1715], ["Ga", 0.0, 0.5, 0.2113], ["Ga", 0.1667, 0.8333, 0.2113], ["Ga", 0.0, 0.0, 0.2113], ["Ga", 0.1667, 0.3333, 0.2113], ["Ga", 0.3333, 0.6667, 0.2113], ["Ga", 0.3333, 0.1667, 0.2113], ["Ga", 0.5, 0.5, 0.2113], ["Ga", 0.6667, 0.8333, 0.2113], ["Ga", 0.5, 0.0, 0.2113], ["Ga", 0.6667, 0.3333, 0.2113], ["Ga", 0.8333, 0.6667, 0.2113], ["Ga", 0.8333, 0.1667, 0.2113], ["N", 0.1667, 0.6667, 0.2243], ["N", 0.3333, 1.0, 0.2243], ["N", 0.1667, 0.1667, 0.2243], ["N", 0.3333, 0.5, 0.2243], ["N", 0.5, 0.8333, 0.2243], ["N", 0.5, 0.3333, 0.2243], ["N", 0.6667, 0.6667, 0.2243], ["N", 0.8333, 1.0, 0.2243], ["N", 0.6667, 0.1667, 0.2243], ["N", 0.8333, 0.5, 0.2243], ["N", 0.0, 0.8333, 0.2243], ["N", 1.0, 0.3333, 0.2243], ["H", 0.3333, 1.0, 0.2451], ["H", 0.1667, 0.1667, 0.2451], ["H", 0.3333, 0.5, 0.2451], ["H", 0.5, 0.8333, 0.2451], ["H", 0.6667, 0.6667, 0.2451], ["H", 0.6667, 0.1667, 0.2451], ["H", 0.8333, 0.5, 0.2451], ["H", 0.0, 0.8333, 0.2451], ["H", 1.0, 0.3333, 0.2451], ["O", 0.3193, 0.7058, 0.8288], ["Ge", 0.5922, 0.7815, 0.6725], ["O", 0.0664, 0.6, 0.8539], ["O", 0.9933, 0.4821, 0.9652], ["O", 0.1865, 0.278, 0.6052], ["O", 0.3364, 0.1912, 0.9638], ["O", 0.2665, 0.0154, 0.9226], ["Ge", 0.2127, 0.8281, 0.795], ["Ge", 0.1315, 0.4684, 0.9525], ["O", 0.5764, 0.9234, 0.8368], ["Ge", 0.4251, 0.2424, 0.716], ["O", 0.3036, 0.6217, 0.9613], ["Ge", 0.6698, 0.1813, 0.9487], ["O", 0.0535, 0.0934, 0.6799], ["Mg", 0.7552, 0.3287, 0.6828], ["O", 0.6906, 0.9186, 0.6967], ["Mg", 0.4133, 0.951, 0.7492], ["O", 0.5543, 0.3584, 0.8198], ["Ge", 0.0005, 0.8282, 0.6235], ["Ge", 0.0226, 0.3973, 0.7168], ["Ge", 0.7735, 0.3286, 0.8934], ["O", 0.8493, 0.4829, 0.8143], ["O", 0.8616, 0.6787, 0.6099], ["Ge", 0.0334, 0.3126, 0.8578], ["O", 0.6492, 0.3259, 0.6481], ["Ge", 0.6905, 0.3485, 0.8033], ["O", 0.4024, 0.7459, 0.7446], ["O", 0.965, 0.9071, 0.7556], ["O", 0.6482, 0.787, 0.9598], ["O", 0.666, 0.3421, 0.869], ["O", 0.6728, 0.1848, 0.8113], ["O", 0.5046, 0.4868, 0.9655], ["Ge", 0.7958, 0.9431, 0.6282], ["O", 0.1617, 0.8965, 0.8218], ["O", 0.0924, 0.3451, 0.7435], ["O", 0.9248, 0.2493, 0.695], ["Ge", 0.1527, 0.0056, 0.7466], ["O", 0.3743, 0.4844, 0.765], ["Ge", 0.8028, 0.3687, 0.6238], ["O", 0.8952, 0.3061, 0.876], ["O", 0.6892, 0.4099, 0.6029], ["O", 0.8578, 0.3955, 0.7219], ["O", 0.0218, 0.8395, 0.6587], ["O", 0.3315, 0.3311, 0.7176], ["O", 0.179, 0.1654, 0.762], ["O", 0.3668, 0.11, 0.7407], ["O", 0.5066, 0.8448, 0.6509], ["O", 0.1792, 0.0509, 0.87], ["Ge", 0.2462, 0.7003, 0.8609], ["Ge", 0.1881, 0.2109, 0.8787], ["Ge", 0.0211, 0.5272, 0.821], ["O", 0.995, 0.4934, 0.6083], ["O", 0.0379, 0.3779, 0.8246], ["O", 0.1622, 0.5236, 0.9187], ["Ge", 0.7756, 0.514, 0.9416], ["O", 0.9521, 0.9588, 0.6115], ["Ge", 0.3371, 0.6665, 0.921], ["O", 0.3963, 0.3513, 0.649], ["O", 0.6605, 0.1822, 0.9134], ["O", 0.7886, 0.2237, 0.6067], ["O", 0.4164, 0.9087, 0.7034], ["O", 0.1835, 0.2089, 0.9144], ["O", 0.3428, 0.6655, 0.8832], ["O", 0.271, 0.8595, 0.8726], ["O", 0.6228, 0.1252, 0.6846], ["Ge", 0.5279, 0.0289, 0.8201], ["O", 0.3911, 0.3203, 0.8695], ["O", 0.6747, 0.9099, 0.6035], ["Ge", 0.4366, 0.0353, 0.6774], ["O", 0.1552, 0.8704, 0.6076], ["O", 0.8591, 0.647, 0.9643], ["O", 0.8381, 0.6168, 0.7454], ["O", 0.8517, 0.0996, 0.6458], ["Ge", 0.5101, 0.2898, 0.8525], ["O", 0.1403, 0.9548, 0.7118], ["Ge", 0.2482, 0.972, 0.8522], ["O", 0.4645, 0.6416, 0.6888], ["Ge", 0.1007, 0.503, 0.6384], ["O", 0.8501, 0.7994, 0.7034], ["O", 0.392, 0.1611, 0.6843], ["O", 0.7973, 0.1561, 0.9623], ["Mg", 0.3329, 0.6861, 0.7066], ["O", 0.4336, 0.0975, 0.8431], ["O", 0.6643, 0.3483, 0.7687], ["Ge", 0.6157, 0.0068, 0.7109], ["O", 0.0435, 0.0095, 0.9598], ["O", 0.8555, 0.4709, 0.9153], ["O", 0.6178, 0.0565, 0.7432], ["O", 0.0225, 0.1506, 0.8607], ["O", 0.2065, 0.3883, 0.8721], ["O", 0.6832, 0.3437, 0.9613], ["Ge", 0.5208, 0.339, 0.6256], ["O", 0.483, 0.4748, 0.6069], ["Ge", 0.0087, 0.9208, 0.688], ["Ge", 0.3351, 0.9347, 0.9423], ["O", 0.4239, 0.1874, 0.6059], ["O", 0.7328, 0.8027, 0.6514], ["O", 0.1409, 0.5495, 0.7028], ["O", 0.1406, 0.3255, 0.964], ["O", 0.54, 0.7456, 0.7931], ["O", 0.1232, 0.359, 0.6529], ["O", 0.2173, 0.8266, 0.9658], ["O", 0.3565, 0.9658, 0.6471], ["Ge", 0.2456, 0.3342, 0.7477], ["O", 0.4034, 0.9401, 0.7941], ["O", 0.3975, 0.8453, 0.9231], ["O", 0.4632, 0.6111, 0.9174], ["O", 0.2717, 0.5455, 0.6198], ["O", 0.6758, 0.5684, 0.9228], ["O", 0.1989, 0.8821, 0.7625], ["Ge", 0.7454, 0.4399, 0.7393], ["O", 0.1913, 0.6793, 0.6501], ["O", 0.5018, 0.0474, 0.9616], ["O", 0.6119, 0.3642, 0.7143], ["O", 0.6504, 0.7129, 0.7462], ["O", 0.1117, 0.6458, 0.7943], ["O", 0.3758, 0.8239, 0.5997], ["Ge", 0.4876, 0.6699, 0.7609], ["Ge", 0.825, 0.768, 0.7387], ["Ge", 0.311, 0.408, 0.626], ["O", 0.5293, 0.6354, 0.8472], ["Ge", 0.9912, 0.1986, 0.6674], ["O", 0.9149, 0.4219, 0.6539], ["Ge", 0.4977, 0.7396, 0.8272], ["Ge", 0.3498, 0.8108, 0.6351], ["Mg", 0.4143, 0.5294, 0.8771], ["Ge", 0.1967, 0.1096, 0.9413], ["Ge", 0.5821, 0.626, 0.9435]]}, "definitions": "The barrier for holes is the channel's valence edge less the insulator's, and that for electrons is the insulator's conduction edge less the channel's. By our own rule, the glass's valence edge passes over one filled level for every 20 anions, which in oxides usually puts it 0.2 to 0.7 eV under the highest, and with nitrogen can put it further. Its conduction edge passes over up to as many empty levels that are spread over fewer than ten atoms.", "run_times": ["r²SCAN and HSE06 on the channel's crystal (4 atoms): 11 s on 16 vCPUs (Intel Xeon).", "melt, quench and vibrations of the glass with PET-MAD, 6 runs (116 atoms): 2,576 to 3,053 s each on 4 vCPUs (AMD EPYC).", "r²SCAN relaxation of the glass in the DFT code, 6 runs (116 atoms): 198 to 528 s each on 16 vCPUs (AMD EPYC, Intel Xeon).", "levels of the glass in the DFT code, once with HSE06 and twice with dielectric-dependent PBE0, 6 runs (116 atoms): 455 to 645 s each on 16 vCPUs (AMD EPYC).", "melt and quench of the insulator on the channel with PET-MAD, 10 runs (296 atoms): 809 to 2,228 s each on 16 vCPUs (AMD EPYC, Intel Xeon).", "r²SCAN relaxation of the stack in the DFT code, 10 runs (386 atoms): 384 to 1,216 s each on 16 vCPUs (Intel Xeon)."]}